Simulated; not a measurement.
{"formula": "Ba2Ag6ZnSn", "space_group": "R-3m", "property": "plasma frequency and Fermi velocity", "method": {"name": "r²SCAN", "program": "The DFT code and BoltzTraP2 26.3.1", "known_error": "In our tests on 28 metals, its plasma frequencies missed the measured ones by 13% in the median and were mostly too high, most of all in the magnets Fe and FeSn, at 1.7 and 2.6 times the measured."}, "notes": ["BoltzTraP2 interpolated the bands from 231 irreducible k-points. The sums over the Fermi surface are at 300 K, without spin–orbit coupling. The plasma frequency is Drude's, unscreened. All electrons are taken to have one mean free path λ, which isn't calculated. Correlations that make electrons heavier are left out."], "structure": {"cell": {"a": 6.94, "c": 18.685}, "sites": [["Ba", "6c", 0, 0, 0.2121], ["Ag", "18h", 0.1369, 0.8631, 0.6207], ["Zn", "3a", 0, 0, 0], ["Sn", "3b", 0, 0, 0.5]], "relaxed_in": "r²SCAN", "starting_structure": "a calculated one from the Alexandria database"}, "values": {"plasma_frequency_eV": 3.17, "rms_fermi_velocity_1e5_m_per_s": 5.55, "resistivity_times_mean_free_path_1e-16_ohm_m2": 28.7, "lowest_plasma_frequency_eV": 3.08, "highest_plasma_frequency_eV": 3.35, "resistivity_times_mean_free_path_along_best_axis_1e-16_ohm_m2": 27.2, "resistivity_times_mean_free_path_along_worst_axis_1e-16_ohm_m2": 29.4}, "ground_state": {"method": "r²SCAN", "program": "dft", "energy_above_hull_meV_per_atom": 81, "magnetic_order": "none"}, "notes_on_the_results": {"notes": ["The plasma frequency is 3.08 eV in the ab plane and 3.35 along c, with a root mean square of 3.17. On their own k-mesh, these sums have 0.32 states per eV and atom at the Fermi level.", "The resistivity times λ is 29.4 × 10⁻¹⁶ Ω m² in the ab plane and 27.2 along c, with a harmonic mean of 28.7."]}, "run_times": {"this_property": ["r²SCAN single point with band energies (10 atoms, 6×6×6 k-mesh, bands at 44 k-points): 32 s on 4 vCPUs (Intel Xeon).", "r²SCAN single point with band energies, 4 runs (10 atoms, 6×6×6 k-mesh): from 17 s (bands at 111 k-points) to 34 s (bands at 320 k-points) on 16 vCPUs (Intel Xeon), summing to 1.8 min.", "BoltzTraP2, band interpolation and Boltzmann transport, 3 runs (10 atoms, 5 bands): from 4 s (44 irreducible k-points) to 4 s (231 irreducible k-points) on 4 vCPUs (AMD EPYC), summing to 12 s.", "Together these used 31 vCPU-minutes."]}}